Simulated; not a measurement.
{"formula": "La4RhSe3", "space_group": "Cmmm", "property": "Bader charges", "method": {"name": "r²SCAN+rVV10, with Bader's analysis of the density", "program": "our DFT code", "known_error": "In our tests on over 100 crystals, our DFT code's and VASP's mean charges of an element differed by 0.01 e in the median, and by about 0.3 e at most, in perchlorates, where our DFT code's match a calculation with all the electrons."}, "notes": ["Sites are numbered by element in the order of the structure's list, and are given only where an element's atoms differ by 0.05 e or more.", "A Bader charge is not an oxidation state: in a salt it's usually smaller, and in an alloy it also counts how the atoms share the space.", "Our own script averages the atoms' charges, and gives any maximum of the density on a bond between two like atoms of a non-metal or metalloid to those atoms.", "Electrons between the atoms, as in an electride, count as an atom's unless the density has a maximum there."], "values": {"mean_charges_e": {"La": 1.54, "Rh": -1.88, "Se": -1.43}, "charges_of_unlike_sites_e": {"La1": 1.49, "La2": 1.6, "Se1": -1.39, "Se2": -1.45}, "mean_basin_volumes_Å3": {"La": 23.2, "Rh": 32.9, "Se": 33.0}}, "structure": {"cell": {"a": 8.654, "b": 12.368, "c": 4.199}, "sites": [["La", "4g", 0.2762, 0, 0], ["La", "4j", 0, 0.2497, 0.5], ["Rh", "2c", 0.5, 0, 0.5], ["Se", "2d", 0, 0, 0.5], ["Se", "4e", 0.25, 0.25, 0]], "relaxed_in": "r²SCAN+rVV10", "starting_structure": "a calculated one from the Alexandria database"}, "ground_state": {"method": "r²SCAN+rVV10", "program": "our DFT code", "energy_above_hull_meV_per_atom": 44, "magnetic_order": "none"}, "run_times": {"this_property": ["Our DFT code, r²SCAN+rVV10 single point with Bader charges (8 atoms, 384 k-points): 49 s on 4 vCPUs (Intel Xeon)."]}}